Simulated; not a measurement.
{"formula": "Eu2SiO4(CO3)", "space_group": "P-1", "property": "refractive index and optical absorption", "method": {"name": "r²SCAN by independent particles, moved to HSE06's gap, without excitons, local fields, phonons or spin–orbit coupling", "program": "dft", "known_error": "We have no test on magnets, and in our tests on 54 other crystals with direct gaps over 1.2 eV, it missed the refractive index measured below the gap by 3% on average."}, "notes": ["Spin–orbit coupling, which is left out, splits a partly filled f shell, and may change the gap and this spectrum markedly.", "The onsets share the error of HSE06's gap. We have no test on trivalent europium, whose empty 4f level may set the gap, and in our tests on three chalcogenides of divalent europium, whose gaps start from 4f levels, HSE06 was 1 to 1.5 eV narrower than the measured gap.", "Coordinates of k are in the reciprocal axes of the conventional cell.", "The remaining notes are on the crystal's structure and ground state.", "r²SCAN puts Eu's filled 4f levels too high, which narrows the gap of a compound of divalent Eu or closes it, and its volume can be 5% too small. It also binds trivalent Eu too weakly, by about 0.6 eV for each Eu atom beyond its usual error, in our test against measurement.", "Beside the open 4f shell of trivalent Ce, Eu or Yb, the gap in r²SCAN usually opens at the 4f levels, and was 4 to 8 times too narrow in our tests on five oxides.", "r²SCAN can choose the wrong magnetic order, or give one to a crystal that really has none."], "caution": "Some of these results are doubtful; see the notes after them.", "structure": {"cell": {"a": 6.561, "b": 6.647, "c": 6.797, "alpha": 94.69, "beta": 116.81, "gamma": 91.89}, "sites": [["Eu", "2i", 0.2264, 0.3503, 0.301], ["Eu", "2i", 0.2478, 0.0905, 0.7953], ["Si", "2i", 0.2436, 0.8487, 0.2651], ["C", "2i", 0.3124, 0.593, 0.7666], ["O", "2i", 0.0044, 0.2604, 0.9193], ["O", "2i", 0.1676, 0.7226, 0.7523], ["O", "2i", 0.1669, 0.0214, 0.4036], ["O", "2i", 0.235, 0.414, 0.6633], ["O", "2i", 0.3875, 0.6798, 0.4185], ["O", "2i", 0.3812, 0.9674, 0.1558], ["O", "2i", 0.4731, 0.3594, 0.1222]], "relaxed_in": "r²SCAN", "starting_structure": "a guess, made by putting other elements into another crystal's structure, and relaxing or resizing it with learned potentials"}, "values": {"refractive_index_at_long_wavelengths": 1.91, "electronic_permittivity": 3.63, "refractive_index_at_589_nm": 2.01, "refractive_index_at_589_nm_by_polarisation": {"at 13° from c": 1.86, "at 18° from b": 2.04, "at 24° from a": 2.1}, "birefringence_at_long_wavelengths": 0.169, "birefringence_at_589_nm": 0.239, "abbe_number": 7.9, "onset_of_direct_absorption_at_1_per_μm_eV": 2.93, "onset_above_band_gap_eV": 0.04, "onset_of_direct_absorption_at_10_per_μm_eV": 2.99, "direct_absorption_at_589_nm_per_μm": 0, "efficiency_of_an_ideal_solar_cell_0.5_μm_thick_by_direct_absorption_percent": 5.3}, "ground_state": {"method": "r²SCAN", "program": "dft", "energy_above_hull_meV_per_atom": 0, "magnetic_order": "ferromagnetic"}, "notes_on_the_results": {"notes": ["Every transition is moved up by 2.60 eV, which makes the least direct gap 2.93 eV, as in HSE06. The band gap in HSE06 is 2.90 eV, and without phonons nothing is absorbed between the two.", "The transition across r²SCAN's least direct gap, at the zone-boundary point k = (0, 0, 0.5), is forbidden or nearly so: its Kane energy 2|p|²/m is under 0.01 eV. No transition at that point up to 3.0 eV higher has a mean Kane energy of 1 eV. But absorption is strong just above that gap, so the transition across the least direct gap doesn't describe the edge.", "The polarisations' onsets lie close together: their spread, from where one reaches 1 per μm to where all do, is 0.04 eV.", "Up to 10 eV, the mean ε₂, smoothed by 0.1 eV, has a peak of 3.0 at 3.3 eV.", "Sunlight (AM1.5G) offers 2.5 mA/cm² above the band gap of 2.90 eV, of which a film 500 nm thick on a mirror, with no reflection at its front, absorbs 2.2. With only the radiative loss of a perfect absorber with that gap, a film's efficiency would be 5.3%. That is as uncertain as the absorption near the edge.", "The shift exceeds the gap that it corrects, so the strength of the absorption near the edge is uncertain. Where that absorption is strong, the index is uncertain too, even at long wavelengths. In a magnet one shift for all transitions is crude, and those within an ion's own shell, which colour many such crystals, are missing. Local fields, which are strong in a molecule or a molecular ion, would lower the index most along its bonds, and can halve the birefringence, though they hardly changed a carbonate's. r²SCAN misplaces the f levels of Eu, so the transitions from or to them are unreliable.", "The remaining notes are on the crystal's structure and ground state.", "Its Eu has a moment of about 6 μB, which marks it as trivalent, or nearly so. The real trivalent ion has no moment in its ground state, since its orbital moment, which is left out here, cancels its spin. r²SCAN also puts its one empty majority-spin 4f level at or just above the Fermi level, which closes any real gap or makes it far too narrow."]}, "run_times": {"this_property": ["HSE06 single point with band energies (22 atoms, 36 k-points, bands at 6 k-points, spin-polarised): 1.9 min on 16 vCPUs (Intel Xeon).", "r²SCAN single point with independent-particle optics (22 atoms, 168 k-points, 204 bands, k·p interpolation between the k-points, spin-polarised): 2.5 min on 16 vCPUs (Intel Xeon).", "r²SCAN single point with independent-particle optics (22 atoms, 168 k-points, 1 k-point for the optics, 74 empty bands, spin-polarised): 5.7 min on 16 vCPUs (Intel Xeon).", "Together these used 2.7 vCPU-hours."]}}